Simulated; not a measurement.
{"formula": "C10H4O4Pb", "space_group": "P-1", "property": "surface energy and band edges", "of": {"face": "(1 0 1)", "termination": "PbO, with PbH8C19O5 at 0.51 Å beneath it as cut"}, "method": {"name": "r²SCAN+rVV10 on a slab, with HSE06 for the band edges that are marked so", "program": "dft", "known_error": "In our tests on ten faces, ionisation energies were on average 0.4 eV off in HSE06 and 0.8 in r²SCAN, and up to 1.1 and 1.7 too low (MgO), and seven faces' affinities 0.3 and 0.4 eV off on average, and up to 0.9 and 1.2; the surface energy is untested."}, "notes": ["The band edges are the crystal's own, and leave out the face's states in the gap.", "Layers, chains or molecules can stay where the learned potential left them, with forces under the limit, so the outer atoms' moves are unsure.", "The slab is bare and stoichiometric. A learned potential (PET-OMat) chose its cut and starting positions, from which r²SCAN+rVV10 relaxed it, with its middle held. A reconstruction may have been missed.", "The remaining notes are on the crystal's structure and ground state.", "The gap in r²SCAN+rVV10 is typically 20 to 30% too narrow, by our tests."], "structure": {"cell": {"a": 9.403, "b": 9.969, "c": 10.1, "alpha": 101.47, "beta": 91.79, "gamma": 108.52}, "sites": [["Pb", "2i", 0.0615, 0.4695, 0.1804], ["Pb", "2i", 0.2797, 0.901, 0.0485], ["H", "2i", 0.0004, 0.0392, 0.8233], ["H", "2i", 0.1717, 0.54, 0.5367], ["H", "2i", 0.1947, 0.2649, 0.5186], ["H", "2i", 0.2563, 0.8594, 0.5399], ["H", "2i", 0.2542, 0.3668, 0.9755], ["H", "2i", 0.442, 0.794, 0.2611], ["H", "2i", 0.518, 0.1403, 0.2693], ["H", "2i", 0.492, 0.3869, 0.293], ["C", "2i", 0.0202, 0.2775, 0.7245], ["C", "2i", 0.0632, 0.0453, 0.7354], ["C", "2i", 0.0856, 0.1615, 0.6724], ["C", "2i", 0.0875, 0.8083, 0.7493], ["C", "2i", 0.1222, 0.9358, 0.6857], ["C", "2i", 0.1745, 0.1724, 0.565], ["C", "2i", 0.2099, 0.9448, 0.5773], ["C", "2i", 0.241, 0.0662, 0.5194], ["C", "2i", 0.2539, 0.5545, 0.4652], ["C", "2i", 0.2996, 0.6139, 0.8866], ["C", "2i", 0.3369, 0.3815, 0.903], ["C", "2i", 0.3424, 0.0861, 0.4182], ["C", "2i", 0.3485, 0.5724, 0.386], ["C", "2i", 0.3657, 0.1512, 0.9351], ["C", "2i", 0.3723, 0.5016, 0.8447], ["C", "2i", 0.4071, 0.2776, 0.8689], ["C", "2i", 0.4339, 0.1116, 0.3372], ["C", "2i", 0.4548, 0.5885, 0.2883], ["C", "2i", 0.4784, 0.5184, 0.7509], ["C", "2i", 0.491, 0.7094, 0.2285], ["O", "2i", 0.0457, 0.3845, 0.6677], ["O", "2i", 0.0555, 0.731, 0.1746], ["O", "2i", 0.0696, 0.8266, 0.8754], ["O", "2i", 0.0701, 0.6853, 0.6758], ["O", "2i", 0.1778, 0.579, 0.9441], ["O", "2i", 0.2745, 0.1454, 0.0231], ["O", "2i", 0.3624, 0.7396, 0.8695], ["O", "2i", 0.4232, 0.0509, 0.8979]], "relaxed_in": "r²SCAN+rVV10", "starting_structure": "a measured one from the Crystallography Open Database", "slab": {"atoms": 228, "thickness_A": 18.8, "surface_cell": {"a": 9.97, "b": 14.01, "gamma": 86.0}}}, "values": {"surface_energy_J_per_m2": 0.17, "ionisation_energy_eV": 6.34, "electron_affinity_eV": 3.25, "ionisation_energy_hse06_eV": 6.7, "electron_affinity_hse06_eV": 2.88, "gap_at_face_eV": 2.91, "filled_surface_states_above_valence_top_eV": 0.17, "tensile_surface_stress_averaged_over_directions_N_per_m": 0.0, "outer_atoms_move_out_from_slab_middle_A": {"Pb": -0.08, "O": -0.03}}, "ground_state": {"method": "r²SCAN+rVV10", "program": "dft", "energy_above_hull_meV_per_atom": 287, "magnetic_order": "none"}, "notes_on_the_results": {"notes": ["The cut breaks 1.4 Pb–O (2.70 Å) bonds per nm², besides 2.9 Pb–C (3.11 to 3.16 Å) contacts, for the two new faces together.", "The values leave out spin–orbit coupling, which takes the crystal's gap from 3.08 to 3.05 eV, and can move both band edges.", "Another cut of this face gives 0.22 J/m²."]}, "run_times": {"this_property": ["The learned potential PET-OMat, first guess at the structure, which DFT may not use (76 atoms): 48 s on 4 vCPUs (AMD EPYC).", "The learned potential PET-OMat, screening and relaxations of candidate slabs, 6 runs: from 10 s (at most 128 atoms) to 25 min (at most 200 atoms, 11 faces) on 16 vCPUs, summing to 38 min.", "r²SCAN+rVV10 relaxation in a fixed cell, 8 runs (4 k-points, cell with vacuum): from 2.8 min (228 atoms, 8 steps) to 6.0 min (152 atoms, 20 steps) on 16 vCPUs (Intel Xeon), summing to 34 min.", "r²SCAN+rVV10 single point, 15 runs: from 13 s (152 atoms, 2 k-points, cell with vacuum) to 3.5 min (228 atoms, 9 k-points, cell with vacuum) on 16 vCPUs, summing to 19 min.", "r²SCAN+rVV10 single point with band energies, 6 runs: from 14 s (76 atoms, 8 k-points, bands at 1 k-point) to 4.0 min (228 atoms, 9 k-points, bands at 14 k-points, cell with vacuum) on 16 vCPUs, summing to 13 min.", "HSE06 single point with band energies (76 atoms, 8 k-points, bands at 1 k-point): 47 s on 32 vCPUs (Intel Xeon).", "HSE06 single point, 4 runs (152 atoms, cell with vacuum): from 2.7 min to 8.7 min (both of those: 4 k-points) on 16 vCPUs, summing to 20 min.", "Together these used 33 vCPU-hours.", "These runs were for 4 cuts of its faces together."]}}